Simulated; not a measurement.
{"formula": "BaRhIrB2", "space_group": "I-4m2", "property": "orbital make-up of the electronic states", "method": {"name": "r²SCAN, with Löwdin's projections of the states", "program": "our DFT code", "known_error": "In our tests on 61 crystals, our DFT code and VASP agreed within 0.05 eV on a centre and 1 point on a share nine times in ten, but another choice of orbitals often changes a share by 10 to 60% of itself, and typically moves a centre by 0.1 eV, or by 0.3 for an early metal's d and 0.7 for a metal's p."}, "notes": ["Our DFT code projects the states on free atoms' orbitals, made orthogonal by Löwdin's method, and our own script averages over energy, so counts and shares are approximate.", "A shell's centre is the mean energy of the middle 80% of its filled states, over all its element's atoms, and its marks are the means around their 10% and 90% points. Its count includes its share of the bonds, so a formally empty shell has one too.", "Energies are from the Fermi level, and states are counted down to −12 eV, or −17 for Ba 5p and B 2p. A shell may have gaps between its marks, so its centre is a mean and needn't be a level. Weight in a distant band can pull a mark far out, and the centre too.", "Densities of states are of both spins, and are converged to about 5%, except beside narrow peaks and in dips. Those at the Fermi level are averaged over about 0.1 eV, so beside a steep edge they take in its tail.", "The rest of the states lies in shells that aren't named, such as most elements' outer s, or in no orbital, as between the atoms. Most metals' empty p shells aren't projected on, so their neighbours' counts and shares take in part of that weight.", "The empty d shell of Ba is projected on for the shares, and not for the counts.", "The d shell of Ba is wide enough to take in part of the neighbours' states, so its weight at the Fermi level can be too high.", "These states are calculated without spin–orbit coupling, which would split Ba 5p and Ir 5d."], "values": {"filled_shells": {"Ba 5p": {"electrons_per_atom": 6.0, "centre_eV": -13.73, "lower_mark_eV": -14.1, "upper_mark_eV": -12.9}, "Rh 4d": {"electrons_per_atom": 8.2, "centre_eV": -3.5, "lower_mark_eV": -6.6, "upper_mark_eV": -1.4}, "Ir 5d": {"electrons_per_atom": 7.9, "centre_eV": -3.8, "lower_mark_eV": -6.9, "upper_mark_eV": -1.5}, "B 2p": {"electrons_per_atom": 2.5, "centre_eV": -3.89, "lower_mark_eV": -6.8, "upper_mark_eV": -1.0}}, "states_at_the_fermi_level_per_eV_per_atom": 0.22, "mean_states_per_eV_per_atom_in_ranges_from_the_fermi_level": {"−1.5 to 0 eV": 0.39, "−0.3 to 0 eV": 0.26, "0 to 0.3 eV": 0.16, "0 to 1.5 eV": 0.34}, "shares_at_the_fermi_level_percent": {"B 2p": 29, "Ba 5d": 27, "Rh 4d": 19, "Ir 5d": 14, "the rest": 10}, "states_at_the_fermi_level_per_eV_per_atom_of_its_element": {"Ba 5d": 0.3, "Rh 4d": 0.21, "Ir 5d": 0.15, "B 2p": 0.16}}, "structure": {"cell": {"a": 3.925, "c": 11.448}, "sites": [["Ba", "2a", 0, 0, 0], ["Rh", "2c", 0, 0.5, 0.25], ["Ir", "2d", 0, 0.5, 0.75], ["B", "4e", 0, 0, 0.3169]], "relaxed_in": "r²SCAN", "starting_structure": "a calculated one from the Alexandria database"}, "ground_state": {"method": "r²SCAN", "program": "our DFT code", "energy_above_hull_meV_per_atom": 0, "magnetic_order": "none"}, "notes_on_the_results": {"notes": ["Within 1.5 eV of the Fermi level the density of states, per eV and atom and averaged over about 0.1 eV, is highest (0.69) at the lower end of that range. Within 1.5 eV of the Fermi level it is lowest (0.16) at −1.20 eV."]}, "run_times": {"this_property": ["Our DFT code, r²SCAN single point with density of states, 2 runs (5 atoms, 10×10×10 k-mesh, 18×18×18 k-mesh for the density of states): 17 to 21 s each on 16 vCPUs (AMD EPYC).", "Of these, the runs added for the analysis of the shells (methods run: r²SCAN) used 4.5 vCPU-minutes.", "Of these, the runs added for the analysis of the Fermi level (methods run: r²SCAN) used 5.6 vCPU-minutes.", "A calculation may also rest on runs that weren't added for it."]}}